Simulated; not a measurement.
{"formula": "Cu3(AsO4)2", "space_group": "P-1", "property": "electronic permittivity and Born charges", "method": {"name": "HSE06 perturbation theory, with the ions held, on the structure from r²SCAN, in its magnetic order", "program": "dft", "known_error": "In our tests of HSE06 on 15 magnetic insulators, beside four in which it gave no value or didn't finish, the electronic permittivity was typically 6% from the measured one, and no crystal's mean error was much over 10%, except in two compounds of Eu, whose values were 20 and 51% too high."}, "notes": ["The indices and the reflectance, at normal incidence, hold well below the gap and above the vibrations, and the polarisability is by Clausius and Mossotti's relation. A single permittivity is a mean over directions, and the single index and the reflectance follow from the mean electronic permittivity. The principal indices are listed lowest first, and the birefringence is their spread.", "Tensors have x along a and y in the plane of a and b, and a Born tensor is that of the atom at its site's listed position, with a row for each direction of the field. An element's sites are numbered in the structure's order.", "The structure's stability wasn't tested in HSE06.", "The remaining notes are on the crystal's structure and ground state.", "r²SCAN can choose the wrong magnetic order, or give one to a crystal that really has none."], "caution": "Some of these results are doubtful; see the notes after them.", "structure": {"cell": {"a": 5.038, "b": 5.499, "c": 6.344, "alpha": 71.34, "beta": 86.68, "gamma": 68.29}, "sites": [["Cu", "1a", 0, 0, 0], ["Cu", "2i", 0.2623, 0.1997, 0.3288], ["As", "2i", 0.3616, 0.346, 0.7825], ["O", "2i", 0.1426, 0.6635, 0.6392], ["O", "2i", 0.2157, 0.2127, 0.0236], ["O", "2i", 0.315, 0.6551, 0.1607], ["O", "2i", 0.3789, 0.1232, 0.6379]], "relaxed_in": "r²SCAN", "starting_structure": "a calculated one from the Materials Project"}, "values": {"electronic_permittivity": 3.58, "refractive_index": 1.89, "principal_refractive_indices": [1.806, 1.874, 1.99], "birefringence": 0.184, "reflectance_below_the_gap": 0.095, "electronic_polarisability_Å3_per_formula_unit": 17.0, "electronic_permittivity_tensor": [[3.68, -0.24, 0.23], [-0.24, 3.57, -0.02], [0.23, -0.02, 3.48]], "born_charges_e": [{"site": "Cu1", "mean": 1.98, "tensor": [[2.62, -0.19, 0.56], [0.04, 2.02, -0.31], [0.23, -0.52, 1.31]]}, {"site": "Cu2", "mean": 2.24, "tensor": [[2.04, -0.26, 0.15], [-0.58, 2.19, 0.22], [0.35, 0.14, 2.48]]}, {"site": "As", "mean": 3.71, "tensor": [[3.73, -0.3, -0.02], [-0.06, 3.78, -0.1], [-0.03, 0.28, 3.63]]}, {"site": "O1", "mean": -1.66, "tensor": [[-1.83, 0.65, -0.12], [0.62, -1.9, 0.35], [-0.15, 0.21, -1.24]]}, {"site": "O2", "mean": -1.76, "tensor": [[-1.71, -0.28, 0.35], [-0.24, -1.32, -0.09], [0.37, 0.05, -2.24]]}, {"site": "O3", "mean": -1.69, "tensor": [[-2.27, 0.16, -0.39], [0.12, -1.55, 0.28], [-0.34, 0.25, -1.26]]}, {"site": "O4", "mean": -1.84, "tensor": [[-1.27, 0.13, -0.26], [0.12, -2.2, -0.51], [-0.31, -0.67, -2.03]]}]}, "measured": ["Measured on Cu3(AsO4)2 (lammerite, P21/c): refractive index 1.9 (at 589 nm)."], "ground_state": {"method": "r²SCAN", "program": "dft", "energy_above_hull_meV_per_atom": 0, "magnetic_order": "antiferromagnetic"}, "notes_on_the_results": {"notes": ["Where the gap without exact exchange is narrow or closed, as it is here, HSE06's electronic permittivity can be far off.", "The remaining notes are on the crystal's structure and ground state.", "Without a U, the gap in r²SCAN of a compound with moments on an open d shell can be several times too narrow."]}, "run_times": {"this_property": ["HSE06 single point (26 atoms, 32 k-points, spin-polarised): 65 s on 16 vCPUs (AMD EPYC).", "HSE06 DFPT permittivity and Born charges with their ground state (26 atoms, 32 k-points, spin-polarised): 30 min on 32 vCPUs (AMD EPYC).", "Together these used 16 vCPU-hours."]}}